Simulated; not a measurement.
{"formula": "AlH3", "space_group": "Fd-3m", "property": "spin–orbit splittings at the band edges", "method": {"name": "r²SCAN with spin–orbit coupling", "program": "dft", "known_error": "In our tests on 11 semiconductors with no atom heavier than tellurium, r²SCAN's split-off energies were typically 5% under the measured ones (in Carrier and Wei, arXiv:cond-mat/0403409), while its gaps are usually too narrow, and its spin splittings have had only one test against measurement (Sakano et al., arXiv:1205.3005)."}, "notes": ["The bands, and so the gap, were made self-consistent with spin–orbit coupling, with no atom moved.", "The crystal has an inversion, which with time reversal keeps every level twofold, so no band's spins are split.", "The remaining notes are on the crystal's structure and ground state.", "A real form can lie above another if it is made at high pressure or temperature. DFT can also misrank two forms, as r²SCAN puts rutile above anatase, and hcp Co above bcc.", "The gap in r²SCAN is typically 20 to 30% too narrow, by our tests."], "values": {"r²SCAN_gap_without_the_coupling_eV": 3.83, "r²SCAN_gap_with_the_coupling_eV": 3.83, "valence_top_at": "Γ", "conduction_bottom_at": "X", "valence_spin_splitting_meV": 0, "valence_spin_splitting_coefficient_α_eV_Å": 0, "conduction_spin_splitting_meV": 0, "conduction_spin_splitting_coefficient_α_eV_Å": 0}, "measured": ["Measured on AlH3 (R-3c): optical gap 3.72 eV (powder, UV-vis diffuse reflectance absorption edge)."], "structure": {"origin_choice": 2, "cell": {"a": 9.003}, "sites": [["Al", "16c", 0, 0, 0], ["H", "48f", 0.3191, 0.125, 0.125]], "relaxed_in": "r²SCAN", "starting_structure": "a calculated one from the Materials Project"}, "ground_state": {"method": "r²SCAN", "program": "dft", "energy_above_hull_meV_per_atom": 10, "magnetic_order": "none"}, "notes_on_the_results": {"notes": ["Without the coupling, neither edge is a threefold level that lies clear of the other bands, so no split-off energy is given.", "The remaining notes are on the crystal's structure and ground state.", "The crystal lies 10 meV per atom above another structure of this formula, one from the Materials Project in space group R-3c."]}, "run_times": {"this_property": ["r²SCAN+SOC single point with band energies (16 atoms, 4×4×4 k-mesh, with a search for the band edges over many further k-points): 6 s on 16 vCPUs (AMD EPYC)."]}}